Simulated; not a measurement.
{"fragment": "Si", "formula": "Si", "face": "Ti₅Si₃(0001)", "about": "Part of a network of reactions for the thermal atomic layer deposition of Ti5Si3 on itself. The slab was cut from the crystal at rev-vdW-DF2's lattice (a = 7.444, c = 5.105 Å), and is 7.7 Å thick, with its lowest 53% of atoms held and Si and Ti outermost. In rev-vdW-DF2 it had the lowest surface energy of 13 endings of 3 low-index faces that aren't polar, each in its smallest cell, at chemical potentials midway between those of the film's equilibria with its two neighbouring solids. It's a magnet in rev-vdW-DF2, with up to 0.3 μB on an atom, and the learned potentials that proposed its structures take no spin. In rev-vdW-DF2's tests of this slab with Cl, CO and an adatom, a finer k-mesh than the energies' moved an energy of adsorption by up to 0.005 eV (0.2%), and more held layers by 0.08 eV (3.8%), where the percentages are of those energies' mean size. The moments lie in the slab's held underside, and the calculated crystal has none. They vary by a few μB a cell with the method and the k-mesh, at little cost in energy. r²SCAN+rVV10 would make the clean slab a stronger magnet, and 10 meV an atom lower than without spin, but that state isn't used.", "method": "Plane-wave PAW DFT. rev-vdW-DF2 made the structures and vibrations, from starts that learned potentials proposed, and r²SCAN+rVV10, optB88-vdW and RPBE are single points on those structures. optB88-vdW is close kin to rev-vdW-DF2, so their agreement shows little, and RPBE has no dispersion, so it binds large fragments too weakly. A star marks what is adsorbed. Each fragment is alone in its cell on a clean face, where a film that grows is crowded and rough. Energies are electronic, with no zero-point energy unless they say so. The slab is Ti54Si36, with its lowest 48 atoms held, in a cell of 1.44 nm² by 22.5 Å, with a dipole correction. Its k-mesh is 2×2 shifted for structures and 3×3 shifted for energies, which are extrapolated from a Gaussian smearing of 0.2 eV. Each energy had a search for lower electronic states. rev-vdW-DF2's also tested for a magnet, and the other methods have spin only where it found one. Free molecules and solids were relaxed in rev-vdW-DF2 too, in cells and meshes of their own, and each method has one cutoff for them and the slab. Atoms count as bonded within 1.22 times the sum of their covalent radii plus 0.1 Å, and hollows of different stacking aren't told apart. Wavenumbers are with the slab held still, so by the reduced mass the stretch of a bond to one of its atoms is too low, by up to about half where that atom is much the lighter.", "search": "The learned potential PET-MAD relaxed 32 starts, which were made by docking it at random sites. Another learned potential relaxed 48 more starts. DFT relaxed 3 of the proposed structures.", "known_errors": ["Against 9 binding energies of H, O and small molecules on Ru, Rh and Ir, derived from measurements, the mean absolute error was 0.33 eV (29% of the mean size) in rev-vdW-DF2, 0.49 (43%) in r²SCAN+rVV10, 0.33 (29%) in optB88-vdW and 0.29 (25%) in RPBE. In rev-vdW-DF2, all of them were too strong. RPBE's error is mostly that of NH₃ and two alkanes, which it binds too weakly or not at all. In rev-vdW-DF2, 7 differences between them of over 0.2 eV (0.61 on average) were 25% off, and 100% had the right sign. So rev-vdW-DF2 missed our pass mark (0.2 eV and 25%, with differences under 50% off and 85% right in sign). Trends between faces are barely tested. No measured case had a halogen, a precursor or a large ligand, or was on Mo or a compound.", "No measured case had B, Si, P, a bare cluster or a C–C scission, and the error in an energy of formation grows with each atom.", "A random 75 early fragments were searched again, about three times as hard and from another seed. In rev-vdW-DF2 that found a state over 0.1 eV lower (3% of a mean formation energy) in 6 of them, by at most 0.8 eV. The larger ones among them had had about 50 to 65 starts on PET-MAD, where later ones have 112."], "formation_energy_eV": {"reaction": "SiH4(g) → Si* + 2 H2(g)", "rev-vdW-DF2": -0.47, "r²SCAN+rVV10": -0.38, "optB88-vdW": -0.36, "RPBE": -0.1, "range": "0.37 eV, 113% of their mean size (0.11 eV without RPBE)", "signs": "agree"}, "in_rev-vdW-DF2": {"bonded": "Si to 1 Si and 3 Ti", "bonds_to_the_slab_Å": {"Si1–Ti(s)": [2.42, 2.42, 2.79], "Si1–Si(s)": [2.51]}, "bader_charge_e": -0.76, "work_function_eV": {"clean": 4.54, "with_it": 4.71}, "d_band_centre_of_the_bonded_atoms_when_clean_eV": 0.95, "moment_of_the_cell_μB": {"clean": 2.07, "with_it": 2.22}, "largest_move_of_a_slab_atom_Å": 0.29, "wavenumbers_cm-1": "175 283 290", "poses_and_their_eV_above_it_on_the_structures_mesh": [["Si to 1 Si and 3 Ti", 0.0], ["Si to 3 Si and 1 Ti", 0.29]], "structure_Å": "Si1 0.00 0.00 1.47; Ti(s) 0.00 -2.25 -0.17; Ti(s) -1.79 0.24 -0.14; Ti(s) 1.79 0.24 -0.15; Si(s) 0.00 2.11 0.11"}, "doubts": ["Some of these results are doubtful; see the notes after them."], "notes_on_the_results": {"doubts": ["It has no spin in r²SCAN+rVV10, which would make the slab a stronger magnet. Its energy includes rev-vdW-DF2's change with spin less the clean slab's, of -0.01 eV.", "It had the program's warning on its electronic state: unconfirmed state."]}, "run_times": ["a search for a fragment's poses with the learned potential PET-MAD (91 atoms): 118 s on 16 vCPUs (Intel Xeon).", "relaxations with a learned potential, and not DFT (91 atoms): 5 s on one shared H100.", "rev-vdW-DF2 relaxation of a slab, 4 runs (90 to 91 atoms): 360 to 1,054 s each on 16 vCPUs (AMD EPYC, Intel Xeon).", "rev-vdW-DF2 single point on a slab, with a search for lower electronic states, 5 runs (90 to 91 atoms): 65 to 2,087 s each on 16 vCPUs (AMD EPYC, Intel Xeon).", "r²SCAN+rVV10 single point on a slab, with a search for lower electronic states, 2 runs (90 to 91 atoms): 187 to 243 s each on 16 vCPUs (AMD EPYC, Intel Xeon).", "optB88-vdW single point on a slab, with a search for lower electronic states, 2 runs (90 to 91 atoms): 1,603 to 2,543 s each on 16 vCPUs (Intel Xeon).", "RPBE single point on a slab, with a search for lower electronic states, 2 runs (90 to 91 atoms): 627 to 799 s each on 16 vCPUs (AMD EPYC).", "rev-vdW-DF2 force constants of an adsorbate by finite differences in the DFT code (91 atoms): 387 s on 16 vCPUs (AMD EPYC)."]}